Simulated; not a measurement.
{"formula": "DyPtGe2", "space_group": "Immm", "property": "orbital make-up of the electronic states", "method": {"name": "r²SCAN, with Löwdin's projections of the states", "program": "our DFT code", "known_error": "In our tests on 61 crystals, our DFT code and VASP agreed within 0.05 eV on a centre and 1 point on a share nine times in ten, but another choice of orbitals often changes a share by 10 to 60% of itself, and typically moves a centre by 0.1 eV, or by 0.3 for an early metal's d and 0.7 for a metal's p."}, "notes": ["Our DFT code projects the states on free atoms' orbitals, made orthogonal by Löwdin's method, and our own script averages over energy, so counts and shares are approximate.", "A shell's centre is the mean energy of the middle 80% of its filled states, over all its element's atoms, and its marks are the means around their 10% and 90% points. Its count includes its share of the bonds, so a formally empty shell has one too.", "Energies are from the Fermi level, and states are counted down to −12 eV, or −17 for Dy 5d, Ge 4s and Ge 4p. A shell may have gaps between its marks, so its centre is a mean and needn't be a level. Weight in a distant band can pull a mark far out, and the centre too.", "Densities of states are of both spins, and are converged to about 5%, except beside narrow peaks and in dips. Those at the Fermi level are averaged over about 0.1 eV, so beside a steep edge they take in its tail.", "The rest of the states lies in shells that aren't named, such as most elements' outer s, or in no orbital, as between the atoms. Most metals' empty p shells aren't projected on, so their neighbours' counts and shares take in part of that weight.", "The d shell of Dy is wide enough to take in part of the neighbours' states, so its weight in the filled states and at the Fermi level can be too high.", "These states are calculated without spin–orbit coupling, which would split Pt 5d.", "The remaining notes are on the crystal's structure and ground state.", "Dy is calculated as trivalent, with its 4f electrons held in the core, so their moment and levels are left out. Its PAW file is pslibrary's, regenerated with an added f projector that was set by agreement with VASP.", "The ground state's values with spin–orbit coupling are our DFT code's without it, plus the changes that VASP finds in r²SCAN, since our DFT code can't add it with our PAW files that hold 4f electrons in the core."], "structure": {"cell": {"a": 4.311, "b": 8.686, "c": 16.407}, "sites": [["Dy", "4g", 0, 0.2375, 0], ["Dy", "4i", 0, 0, 0.2008], ["Pt", "8l", 0, 0.2476, 0.352], ["Ge", "4i", 0, 0, 0.4275], ["Ge", "4j", 0.5, 0, 0.0738], ["Ge", "8l", 0, 0.3496, 0.2015]], "relaxed_in": "r²SCAN", "starting_structure": "a measured one from the Crystallography Open Database"}, "values": {"filled_shells": {"Dy 5d": {"electrons_per_atom": 2.2, "centre_eV": -3.12, "lower_mark_eV": -8.9, "upper_mark_eV": -0.6}, "Pt 5d": {"electrons_per_atom": 8.9, "centre_eV": -4.46, "lower_mark_eV": -6.3, "upper_mark_eV": -2.4}, "Ge 4s": {"electrons_per_atom": 1.4, "centre_eV": -9.28, "lower_mark_eV": -11.5, "upper_mark_eV": -3.3}, "Ge 4p": {"electrons_per_atom": 2.8, "centre_eV": -3.8, "lower_mark_eV": -7.6, "upper_mark_eV": -1.1}}, "states_at_the_fermi_level_per_eV_per_atom": 0.27, "mean_states_per_eV_per_atom_in_ranges_from_the_fermi_level": {"−1.5 to 0 eV": 0.37, "−0.3 to 0 eV": 0.26, "0 to 0.3 eV": 0.28, "0 to 1.5 eV": 0.3}, "shares_at_the_fermi_level_percent": {"Ge 4p": 36, "Dy 5d": 36, "Pt 5d": 14, "Ge 4s": 5, "the rest": 9}, "states_at_the_fermi_level_per_eV_per_atom_of_its_element": {"Dy 5d": 0.38, "Pt 5d": 0.15, "Ge 4s": 0.029, "Ge 4p": 0.19}}, "ground_state": {"method": "r²SCAN", "program": "our DFT code", "energy_above_hull_meV_per_atom": 0, "magnetic_order_without_4f_moments": "none"}, "notes_on_the_results": {"notes": ["Within 1.5 eV of the Fermi level the density of states, per eV and atom and averaged over about 0.1 eV, is highest (0.60) at −1.40 eV. Within 1.5 eV of the Fermi level it is lowest (0.22) at +0.50 eV."]}, "run_times": {"this_property": ["Our DFT code, r²SCAN single point with density of states (16 atoms, 9×9×9 k-mesh, 16×16×16 k-mesh for the density of states): 2.5 min on 16 vCPUs (AMD EPYC)."]}}